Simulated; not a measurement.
{"material": "amorphous SiO₂/largely crystalline HfO₂ with an oxide layer of 50% Ti and 50% U", "family": "dipole layers between amorphous silica and largely crystalline hafnia", "design": {"dopant": "U", "codopant": "Ti", "share": 50}, "added_cations_1e14_per_cm2": {"Ti": 3.63, "U": 3.63}, "method": "Learned potentials made this structure. NEP89 quenched the two films, and PET-MAD relaxed them, and then, with every mass set to 25 u, melted the middle of the stack at 5000 K, held it at 3200 K for 4.5 ps, cooled it to 1400 K in 9 ps and then to 100 K, and relaxed it. r²SCAN at 500 eV (PAW, Γ point, dipole correction) then relaxed it for up to 12 steps, towards 0.12 eV/Å. Atoms tagged 0 stayed where the potentials put them, and those tagged 2 moved as one body. The undoped stacks' and crystalline oxides' values were calculated beforehand in the DFT code, with the same PAW files. A threshold shift is the vacuum step of a blank, which is the same stack with a layer of HfO₂, less this stack's.", "check_against_measurements": "This method missed its check: for six elements, differences between mean shifts were 0.32 V off, where 0.25 was allowed and predicting no change gives 0.44. That supports a large change's direction, and not its size. The other quantities are unchecked. Measured with Ti alone, in other stacks: about +0.25 V for 1 nm of its oxide (Maeng et al., Applied Physics Letters 96, 082905, 2010). No measured shift was compared for U.", "limits": "There is no silicon channel, gate metal or fixed charge, and the layer was put at the interface by hand. The potentials have no explicit long-range electrostatics. PET-MAD's energies favour large dipoles more than r²SCAN's do, so it probably exaggerates differences between layers. The slab's free faces can set its gap. The melt's height is fixed by an assumed volume for each oxide, which the added thickness mostly repeats.", "note": "This is one small glass. Its step scatters from glass to glass by 0.6 to 1.2 V, depending on the layer, so only the mean of many is a prediction. A state's shares are as the DFT code divides it among the atoms, and another division would give other shares.", "zero_of_the_shifts": "The blank only adds HfO₂ to HfO₂, which should shift nothing, yet its vacuum step lies 0.26 ± 0.05 V from that of the stack with no layer, for an unknown cause. So the zero of these shifts is unsure by about that much, and those from the blank were mostly more negative than the measured ones. This layer's mean shift is negative from the blank and positive from the stack with no layer, so the calculation doesn't show which way it moves a threshold.", "threshold_shift_of_all_cells_V": {"mean": -0.193, "standard_error": 0.068, "cells": 116, "mean_from_the_stack_with_no_layer": 0.072}, "left_out_of_the_mean_because": "the gap was under 0.2 eV", "r2SCAN": {"vacuum_step_hafnia_less_silica_eV": -2.799, "slab_gap_eV": 0.021, "highest_filled_state_shares": {"Si": 0.05, "O": 0.95, "Hf": 0.0, "Ti": 0.0, "U": 0.0}, "lowest_empty_state_shares": {"Si": 0.0, "O": 0.12, "Hf": 0.0, "Ti": 0.02, "U": 0.86}, "threshold_shift_V": 2.178, "largest_force_left_eV_per_angstrom": 0.081, "dopants": {"Ti": {"effective_coordination_number": 4.39, "oxygen_bond_angstrom": 1.867, "share_of_its_oxygens_on_Si": 0.25, "share_of_its_oxygens_on_Hf": 0.44}, "U": {"effective_coordination_number": 4.47, "oxygen_bond_angstrom": 2.025, "share_of_its_oxygens_on_Si": 0.37, "share_of_its_oxygens_on_Hf": 0.21}}, "Si_O_Si_bridges": 42, "oxygens_on_one_Si": 12, "O_O_bonds": 0}, "structure_from_the_learned_potentials": {"cell_angstrom": [10.5, 10.5, 30.0], "elements": "Si O O Si Si O O O O Si O O O Si O Si O Si O O O O Si O Si Si Si Si O O Si O O O Si Si Si Si O O O O Si O O O Si O O O O O O O O Si O O O O O O O O O Si O Si O Si O Si O O O Hf O O Hf O Hf Hf Hf O O Hf Hf O Hf O O O Hf O Hf O O O O O Hf Hf O O Hf O Hf O O O O O O Hf Hf O O Hf O O O O O Hf O Hf O O O Hf O Hf O O O Hf Hf O O Hf O O O O O Ti O O Ti O U Ti O O O O Ti U O O O U O O O O O O U O O O", "tags": "0111101011101010110111000111001100110100100001010011111111011110001000012122112121212112222112111121222122111121111221221211222222122112121121211111111111111111111111111111", "positions_angstrom": [[6.169, 8.598, 8.575], [0.632, 0.136, 11.571], [9.778, 3.162, 9.84], [9.788, 10.014, 10.914], [8.419, 5.557, 13.096], [3.147, 6.063, 6.816], [2.895, 5.449, 11.187], [7.966, 6.501, 6.073], [5.459, 8.209, 9.97], [8.108, 8.487, 12.95], [9.311, 5.075, 14.414], [3.481, 0.656, 8.236], [6.916, 5.468, 13.673], [1.668, 5.991, 7.506], [4.111, 7.999, 12.237], [1.436, 3.488, 6.207], [8.232, 8.936, 14.516], [1.796, 0.474, 12.613], [7.749, 8.847, 8.767], [2.332, 9.563, 13.222], [4.996, 1.228, 10.258], [2.23, 7.042, 13.862], [9.06, 3.06, 6.553], [9.16, 4.525, 7.197], [2.323, 1.757, 8.424], [10.029, 4.097, 11.121], [4.3, 5.032, 11.85], [1.668, 6.306, 10.548], [2.502, 4.258, 5.194], [5.231, 5.897, 5.416], [9.29, 8.392, 8.575], [8.636, 4.603, 11.823], [0.892, 1.212, 8.945], [1.892, 6.64, 8.986], [5.46, 7.616, 11.457], [8.704, 5.19, 15.955], [6.396, 6.218, 6.56], [2.577, 8.063, 12.671], [6.425, 4.864, 7.497], [9.197, 1.808, 7.586], [8.886, 7.066, 12.777], [5.918, 7.503, 7.416], [6.14, 3.351, 6.92], [2.119, 2.193, 6.871], [5.834, 2.175, 7.99], [2.91, 2.737, 9.61], [3.899, 4.96, 5.844], [6.63, 8.224, 12.376], [10.445, 3.09, 5.612], [4.702, 3.563, 6.171], [3.46, 5.728, 18.809], [2.948, 1.348, 11.909], [0.332, 5.435, 10.714], [0.304, 3.337, 12.325], [4.554, 3.47, 11.555], [3.839, 2.201, 10.858], [4.344, 5.254, 13.489], [9.09, 0.665, 10.012], [7.493, 2.953, 6.038], [5.484, 5.992, 11.295], [10.028, 8.701, 10.018], [9.972, 9.148, 7.364], [9.532, 4.434, 17.141], [9.209, 6.753, 8.404], [0.376, 6.528, 6.586], [5.028, 0.92, 8.654], [8.801, 9.673, 12.138], [9.854, 1.72, 9.069], [5.696, 10.062, 8.154], [9.309, 6.097, 6.956], [1.32, 4.409, 7.567], [1.619, 6.819, 15.338], [7.26, 10.01, 22.988], [3.503, 1.134, 15.698], [2.006, 2.274, 24.754], [5.51, 3.646, 23.279], [9.024, 0.86, 20.981], [8.616, 9.036, 17.452], [3.762, 6.229, 24.381], [2.048, 8.598, 21.148], [2.01, 3.644, 23.281], [5.485, 9.508, 19.281], [9.009, 8.896, 23.281], [1.185, 5.281, 15.501], [5.512, 5.084, 24.805], [7.085, 7.516, 17.529], [0.27, 7.321, 20.714], [7.258, 7.484, 22.797], [0.262, 6.231, 24.381], [0.257, 7.483, 22.797], [9.01, 7.525, 24.754], [5.427, 5.875, 21.131], [2.052, 9.787, 19.397], [5.511, 10.334, 24.804], [0.129, 2.039, 20.677], [8.451, 6.756, 16.222], [2.066, 6.064, 20.974], [0.289, 3.358, 19.131], [2.007, 7.524, 24.756], [0.326, 5.931, 19.135], [2.009, 8.895, 23.283], [7.261, 6.231, 24.38], [3.754, 7.483, 22.798], [1.754, 0.884, 20.614], [0.26, 0.981, 24.379], [0.26, 10.008, 22.991], [7.367, 2.119, 20.585], [7.61, 5.945, 18.775], [4.035, 0.334, 19.758], [5.812, 10.293, 14.376], [0.256, 2.232, 22.795], [0.417, 7.898, 15.555], [8.081, 2.937, 18.833], [9.126, 4.76, 19.335], [7.056, 6.904, 20.716], [9.01, 10.334, 24.805], [3.753, 2.232, 22.795], [1.89, 4.673, 19.518], [0.261, 4.76, 22.992], [2.01, 10.333, 24.805], [2.003, 3.394, 21.152], [5.507, 2.276, 24.75], [3.116, 2.977, 18.87], [3.873, 7.058, 20.703], [2.013, 5.083, 24.806], [3.76, 0.982, 24.379], [9.007, 2.276, 24.75], [3.76, 4.759, 22.991], [5.507, 7.525, 24.753], [9.01, 3.646, 23.279], [10.074, 0.909, 18.716], [7.26, 0.982, 24.377], [3.759, 10.008, 22.991], [0.262, 8.818, 19.269], [10.3, 0.11, 16.004], [5.509, 8.896, 23.28], [3.623, 2.062, 20.65], [7.255, 2.235, 22.794], [5.483, 2.82, 20.951], [8.918, 9.812, 19.566], [9.011, 5.084, 24.805], [8.991, 3.473, 21.118], [7.261, 4.761, 22.989], [5.671, 2.719, 14.72], [1.43, 2.31, 16.549], [4.061, 6.969, 17.639], [2.566, 3.623, 13.809], [5.409, 8.587, 21.153], [3.41, 2.565, 17.057], [9.736, 2.692, 15.111], [9.406, 2.115, 17.188], [9.47, 8.932, 15.853], [2.105, 10.29, 17.451], [5.196, 1.795, 17.405], [7.813, 1.256, 16.534], [8.977, 6.121, 20.904], [1.647, 0.554, 15.915], [5.672, 0.741, 15.863], [2.75, 7.21, 16.443], [6.948, 0.43, 19.584], [3.475, 8.393, 18.974], [0.893, 3.425, 14.357], [1.644, 7.688, 11.405], [3.885, 4.094, 16.393], [1.3, 1.184, 13.996], [9.173, 8.679, 21.211], [5.786, 9.323, 17.259], [5.488, 7.297, 18.956], [5.54, 4.667, 15.018], [7.294, 4.36, 16.065], [5.499, 6.523, 16.451], [7.401, 8.476, 19.426]]}, "structure_after_r2SCAN": {"cell_angstrom": [10.5, 10.5, 30.0], "elements": "Si O O Si Si O O O O Si O O O Si O Si O Si O O O O Si O Si Si Si Si O O Si O O O Si Si Si Si O O O O Si O O O Si O O O O O O O O Si O O O O O O O O O Si O Si O Si O Si O O O Hf O O Hf O Hf Hf Hf O O Hf Hf O Hf O O O Hf O Hf O O O O O Hf Hf O O Hf O Hf O O O O O O Hf Hf O O Hf O O O O O Hf O Hf O O O Hf O Hf O O O Hf Hf O O Hf O O O O O Ti O O Ti O U Ti O O O O Ti U O O O U O O O O O O U O O O", "tags": "0111101011101010110111000111001100110100100001010011111111011110001000012122112121212112222112111121222122111121111221221211222222122112121121211111111111111111111111111111", "positions_angstrom": [[6.169, 8.598, 8.575], [0.664, 0.08, 11.555], [9.769, 3.168, 9.808], [9.807, 9.984, 10.903], [8.358, 5.459, 13.069], [3.147, 6.063, 6.816], [2.892, 5.408, 11.154], [7.966, 6.501, 6.073], [5.441, 8.185, 9.958], [8.112, 8.408, 12.927], [9.23, 4.871, 14.362], [3.481, 0.656, 8.236], [6.85, 5.354, 13.642], [1.668, 5.991, 7.506], [4.12, 7.936, 12.245], [1.436, 3.488, 6.207], [8.168, 8.849, 14.504], [1.816, 0.404, 12.604], [7.749, 8.847, 8.767], [2.343, 9.5, 13.241], [5.003, 1.199, 10.262], [2.237, 6.975, 13.859], [9.06, 3.06, 6.553], [9.16, 4.525, 7.197], [2.323, 1.757, 8.424], [9.989, 4.085, 11.096], [4.286, 4.985, 11.818], [1.661, 6.279, 10.538], [2.502, 4.258, 5.194], [5.231, 5.897, 5.416], [9.283, 8.389, 8.554], [8.573, 4.581, 11.749], [0.892, 1.212, 8.945], [1.892, 6.64, 8.986], [5.455, 7.569, 11.43], [8.626, 4.994, 15.906], [6.396, 6.218, 6.56], [2.585, 8.003, 12.674], [6.425, 4.864, 7.497], [9.197, 1.808, 7.586], [8.869, 6.969, 12.832], [5.918, 7.503, 7.416], [6.14, 3.351, 6.92], [2.119, 2.193, 6.871], [5.834, 2.175, 7.99], [2.907, 2.715, 9.633], [3.899, 4.96, 5.844], [6.647, 8.16, 12.331], [10.445, 3.09, 5.612], [4.702, 3.563, 6.171], [3.31, 5.429, 18.799], [2.972, 1.294, 11.931], [0.328, 5.411, 10.739], [0.2, 3.294, 12.327], [4.557, 3.423, 11.562], [3.839, 2.156, 10.863], [4.286, 5.17, 13.469], [9.109, 0.665, 10.041], [7.493, 2.953, 6.038], [5.478, 5.943, 11.283], [10.04, 8.691, 9.986], [9.95, 9.127, 7.326], [9.44, 4.247, 17.1], [9.209, 6.753, 8.404], [0.376, 6.528, 6.586], [5.028, 0.92, 8.654], [8.853, 9.584, 12.145], [9.854, 1.72, 9.069], [5.696, 10.062, 8.154], [9.309, 6.097, 6.956], [1.32, 4.409, 7.567], [1.558, 6.713, 15.294], [7.095, 9.647, 22.937], [3.476, 0.915, 15.706], [1.842, 1.912, 24.703], [5.346, 3.283, 23.227], [8.865, 0.549, 20.943], [8.515, 8.822, 17.419], [3.597, 5.867, 24.33], [1.895, 8.268, 21.094], [1.845, 3.282, 23.23], [5.332, 9.213, 19.219], [8.845, 8.533, 23.23], [1.099, 5.179, 15.433], [5.348, 4.722, 24.754], [6.985, 7.296, 17.444], [0.113, 7.009, 20.668], [7.094, 7.121, 22.746], [0.097, 5.868, 24.33], [0.092, 7.12, 22.746], [8.845, 7.163, 24.703], [5.288, 5.584, 21.025], [1.906, 9.473, 19.343], [5.347, 9.972, 24.753], [-0.024, 1.722, 20.612], [8.368, 6.562, 16.154], [1.909, 5.73, 20.957], [0.14, 3.06, 19.058], [1.842, 7.162, 24.705], [0.184, 5.633, 19.11], [1.844, 8.532, 23.231], [7.097, 5.868, 24.329], [3.59, 7.12, 22.747], [1.605, 0.563, 20.56], [0.095, 0.619, 24.328], [0.095, 9.646, 22.94], [7.214, 1.814, 20.528], [7.492, 5.7, 18.69], [3.883, 0.038, 19.686], [5.739, 10.122, 14.372], [0.091, 1.87, 22.744], [0.349, 7.785, 15.48], [7.959, 2.637, 18.752], [8.97, 4.486, 19.273], [6.916, 6.625, 20.649], [8.845, 9.971, 24.753], [3.589, 1.87, 22.744], [1.737, 4.368, 19.495], [0.097, 4.397, 22.94], [1.846, 9.971, 24.754], [1.83, 3.056, 21.097], [5.343, 1.913, 24.699], [3.007, 2.71, 18.834], [3.705, 6.745, 20.658], [1.848, 4.72, 24.755], [3.596, 0.619, 24.328], [8.842, 1.913, 24.699], [3.596, 4.396, 22.94], [5.343, 7.163, 24.701], [8.846, 3.284, 23.228], [9.954, 0.619, 18.691], [7.096, 0.62, 24.326], [3.595, 9.646, 22.94], [0.112, 8.516, 19.234], [10.241, -0.036, 15.973], [5.345, 8.534, 23.229], [3.466, 1.74, 20.6], [7.091, 1.872, 22.743], [5.327, 2.493, 20.921], [8.77, 9.523, 19.527], [8.846, 4.722, 24.753], [8.84, 3.149, 21.054], [7.096, 4.399, 22.938], [5.575, 2.571, 14.687], [1.398, 2.108, 16.525], [3.941, 6.626, 17.599], [2.449, 3.528, 13.764], [5.259, 8.261, 21.086], [3.359, 2.382, 17.025], [9.642, 2.511, 15.134], [9.338, 1.885, 17.161], [9.396, 8.794, 15.831], [1.991, 10.03, 17.404], [5.158, 1.626, 17.396], [7.734, 1.006, 16.46], [8.817, 5.794, 20.862], [1.599, 0.353, 15.881], [5.631, 0.554, 15.868], [2.653, 7.07, 16.436], [6.784, 0.137, 19.55], [3.336, 8.077, 18.941], [0.79, 3.298, 14.343], [1.642, 7.648, 11.415], [3.802, 3.933, 16.368], [1.269, 1.095, 13.983], [8.986, 8.338, 21.152], [5.698, 9.115, 17.198], [5.363, 7.023, 18.82], [5.465, 4.506, 14.968], [7.206, 4.164, 16.002], [5.404, 6.283, 16.354], [7.247, 8.2, 19.358]]}, "run_times": ["melt and quench of 2 cells with the learned potential PET-MAD, 64 runs (172 atoms): 2,239 to 7,518 s each on 4 vCPUs (AMD EPYC, Intel Xeon).", "r²SCAN relaxation, 127 runs (172 atoms): 419 to 7,161 s each on 16 vCPUs (AMD EPYC, Intel Xeon).", "HSE06 single point, 3 runs (172 atoms): 728 to 854 s each on 16 vCPUs (AMD EPYC)."]}